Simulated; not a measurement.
{"material": "HfO2 with Ga on 18.8% of the cation sites and compensating vacancies on 4.69% of the O sites, stress-free", "wanted": "its permittivity, stiffness and piezoelectric constants", "series": ["Fluorite oxides with 6 Ga on cation sites and 3 anion vacancies, in a cell of 32 formula units, stress-free: the host changes", "HfO2 with 6 X on cation sites and 3 anion vacancies, in a cell of 32 formula units, stress-free: the element X changes", "HfO2 with 2n Ga on cation sites and n anion vacancies, in a cell of 32 formula units, stress-free: the number n changes"], "method": "Plane-wave PAW DFT in our DFT code, at 0 K, in a neutral periodic cell of 32 formula units, Hf26Ga6O61, with a smooth cutoff centred at 570 eV (510 in HSE06). Structures were searched with the learned potential PET-MAD, and relaxed on the forces of r²SCAN+rVV10. The cations are in one fixed quasi-random arrangement. Vacancies and guest anions are on the lowest sites that a search of each stress-free phase found. The search for the tetragonal phase leans against forms in which Hf and Zr lose their eighth bond, so such a form can lie lower. The cell's edges are relaxed and its angles held, but for the monoclinic one. Values in r²SCAN, PBEsol, LDA and HSE06 are each relaxed again in that functional, on its own lattice. Gaps are between the last filled and the first empty level on four k-points that include Γ, after a search for lower electronic states. Optical permittivities and Born charges are by perturbation theory, on k-points that our DFT code refines. The ions' harmonic response, the stiffness and the Berry phases are by finite differences on the k-point (¼, ¼, ¼), and in HSE06 on those four points.", "definitions": "Permittivities are relative and at fixed strain, stiffnesses are at fixed field, and piezoelectric constants are the proper ones. All are those of one domain, with no part from moving walls, hopping defects or a change of phase. Axes 1, 2 and 3 are x, y and z, which lie along or near each cell's a, b and c. In the polar phase a is the long axis, and c points along the polarisation as counted from the fluorite structure. The tetragonal phase has a cell like the fluorite's, and its fourfold axis is that of its largest shift, which is usually a. d33f is along c, with the plane across it clamped. A mean is a third of the trace. The effective polar frequency is that at which one vibration with all the Born charges' strength would give the ions' part of the permittivity. The shifts are means along axis 3, for a field or a strain along it, and linearity is tested only there. Coordinations are Hoppe's effective ones.", "known_errors": ["Mean errors of r²SCAN+rVV10 against measurements at room temperature, with marks that were set beforehand: monoclinic and polar fluorites' static permittivity, 17% on 4 values (mark 25%); bulk yttria-stabilised zirconia's static permittivity, 21% on 4 values (mark 20%) and 44% on 1 change with doping, which misses; doped tetragonal and cubic films' static permittivity, 41% on 6 values (mark 25%), which misses; yttria-stabilised zirconia's optical permittivity, 9% on 1 value (mark 10%).", "For HfO2 and its alloys alone, the sizes were off by these amounts: static permittivity −31 to +145% (8 values).", "For ZrO2 and its alloys alone, the sizes were off by these amounts: static permittivity −11 to +27% (6 values); optical permittivity +9% (1 value).", "Laboratories differ by up to about half on these permittivities. Stiffnesses, piezoelectric constants, strained films and uncompensated vacancies weren't checked against measurements.", "Against denser k-meshes, in one or two doped cells, the semilocal permittivities, stiffnesses and e33 moved by 0.2% at most, and the shears' e by under 2%, but the one k-point splits tetragonal HfO2's two equal principal values by up to 6%.", "In 16 polar cells VASP, along our DFT code's patterns of shifts, differed on average by 2.9% in the ions' part of ε33, 3.7% in e33 and 0.6% in C33.", "In 3 doped hafnias, the standard deviation between two or three quasi-random arrangements was 0 to 2% in the monoclinic phase's mean static permittivity, 1 to 5% in the polar one's, 18 to 39% in the tetragonal one's and 7 to 43% in e33.", "In 5 doped zirconias, the standard deviation between two or three quasi-random arrangements was 0 to 1% in the monoclinic phase's mean static permittivity, 1 to 10% in the polar one's, 2 to 7% in the tetragonal one's and 3 to 32% in e33."], "doubts": ["Some of these results are doubtful; see the notes after them."], "phases": {"polar orthorhombic (Pca2₁)": {"mean_static_permittivity": {"r²SCAN+rVV10": 21.0, "r²SCAN": 21.7, "PBEsol": 22.6, "LDA": 21.5, "HSE06": 21.4}, "static_permittivity_11_22_33": {"r²SCAN+rVV10": [19.1, 22.2, 21.6], "r²SCAN": [19.7, 22.9, 22.6], "PBEsol": [20.7, 24.0, 23.0], "LDA": [19.8, 22.9, 21.8], "HSE06": [19.3, 22.2, 22.8]}, "mean_optical_permittivity": {"r²SCAN+rVV10": 4.56, "r²SCAN": 4.53, "PBEsol": 4.96, "LDA": 4.97, "HSE06": 4.24}, "e33_C_per_m2": {"r²SCAN+rVV10": -1.38, "r²SCAN": -1.39, "PBEsol": -1.36, "LDA": -1.42, "HSE06": -1.57}, "e31_C_per_m2": {"r²SCAN+rVV10": -0.9, "r²SCAN": -1.26, "PBEsol": -0.85, "LDA": -0.55, "HSE06": -1.6}, "e32_C_per_m2": {"r²SCAN+rVV10": -0.99, "r²SCAN": -1.06, "PBEsol": -1.01, "LDA": -0.96, "HSE06": -1.13}, "e15_C_per_m2": {"r²SCAN+rVV10": -0.04, "r²SCAN": -0.13, "PBEsol": -0.02, "LDA": 0.08, "HSE06": -0.25}, "e24_C_per_m2": {"r²SCAN+rVV10": 0.46, "r²SCAN": 0.41, "PBEsol": 0.49, "LDA": 0.52, "HSE06": 0.27}, "d33_pm_per_V": {"r²SCAN+rVV10": -3.6, "r²SCAN": -3.4, "PBEsol": -3.8, "LDA": -4.2, "HSE06": -3.9}, "d31_pm_per_V": {"r²SCAN+rVV10": -1.4, "r²SCAN": -3.2, "PBEsol": -1.1, "LDA": 0.6, "HSE06": -5.2}, "d32_pm_per_V": {"r²SCAN+rVV10": -1.4, "r²SCAN": -1.2, "PBEsol": -1.8, "LDA": -1.9, "HSE06": -0.7}, "d15_pm_per_V": {"r²SCAN+rVV10": -1.1, "r²SCAN": -3.0, "PBEsol": -0.9, "LDA": 1.2, "HSE06": -6.1}, "d24_pm_per_V": {"r²SCAN+rVV10": 5.6, "r²SCAN": 5.1, "PBEsol": 6.6, "LDA": 6.7, "HSE06": 3.0}, "d33f_pm_per_V": {"r²SCAN+rVV10": -4.4, "r²SCAN": -4.51, "PBEsol": -4.67, "LDA": -4.66, "HSE06": -5.06}, "C11_C22_C33_GPa": {"r²SCAN+rVV10": [300, 350, 339], "r²SCAN": [277, 345, 332], "PBEsol": [283, 329, 321], "LDA": [311, 349, 339], "HSE06": [258, 348, 326]}, "C23_C13_C12_GPa": {"r²SCAN+rVV10": [116, 89, 126], "r²SCAN": [112, 78, 117], "PBEsol": [111, 87, 120], "LDA": [120, 102, 133], "HSE06": [109, 64, 109]}, "C44_C55_C66_GPa": {"r²SCAN+rVV10": [79, 58, 99], "r²SCAN": [78, 53, 94], "PBEsol": [73, 52, 90], "LDA": [77, 57, 97], "HSE06": [79, 49, 90]}, "Hill_bulk_and_shear_moduli_GPa": {"r²SCAN+rVV10": [182, 87], "r²SCAN": [172, 84], "PBEsol": [173, 80], "LDA": [189, 85], "HSE06": [162, 82]}, "gap_eV": {"r²SCAN+rVV10": 4.2, "r²SCAN": 4.26, "PBEsol": 3.64, "LDA": 3.69, "HSE06": 5.39}, "lattice_constants_A": {"r²SCAN+rVV10": [5.202, 4.989, 5.036], "r²SCAN": [5.224, 5.002, 5.054], "PBEsol": [5.203, 4.993, 5.039], "LDA": [5.149, 4.952, 4.992], "HSE06": [5.229, 5.005, 5.06]}, "what_explains_them_in_r²SCAN+rVV10": {"volume_per_cation_site_A3": 32.68, "density_g_per_cm3": 9.584, "by_element": {"Ga": {"coordination": 4.7, "bond_A": 1.938, "bader_charge_e": 1.99, "mean_born_charge_e": 3.38, "shift_against_O_pm_per_MV_per_cm": 0.61, "shift_against_O_pm_per_percent_of_strain": -1.54}, "Hf": {"coordination": 6.4, "bond_A": 2.115, "bader_charge_e": 2.72, "mean_born_charge_e": 5.1, "shift_against_O_pm_per_MV_per_cm": 0.76, "shift_against_O_pm_per_percent_of_strain": -0.89}, "O": {"coordination": 3.2, "bond_A": 2.082, "bader_charge_e": -1.36, "mean_born_charge_e": -2.5}}, "largest_shear_stress_that_the_held_shape_leaves_GPa": 2.1, "anions'_mean_polar_shift_A": 0.205, "vacancies'_and_guest_anions'_sites": [{"what": "anion vacancy", "bonded_sites": ["Ga", "Hf", "Hf", "Hf"], "nearest_dopant_A": 2.1, "nearest_vacancy_A": 6.2}, {"what": "anion vacancy", "bonded_sites": ["Ga", "Ga", "Hf"], "nearest_dopant_A": 2.0, "nearest_vacancy_A": 3.1}, {"what": "anion vacancy", "bonded_sites": ["Ga", "Ga", "Hf", "Hf"], "nearest_dopant_A": 2.1, "nearest_vacancy_A": 3.1}], "effective_polar_frequency_per_cm": 297, "ions'_part_of_the_permittivity_33": {"linear": 17.1, "between fields of ±1 MV/cm": 17.1}, "with_the_ions_clamped": {"e33_C_per_m2": 0.46, "C33_GPa": 426}, "ions'_part_of_e33_C_per_m2": {"linear": -1.84, "between strains of ±0.5%": -1.85}}}, "tetragonal (P4₂/nmc)": {"mean_static_permittivity": {"r²SCAN+rVV10": 22.7, "r²SCAN": 23.4, "PBEsol": 24.3, "LDA": 23.1, "HSE06": 22.7}, "static_permittivity's_principal_values": {"r²SCAN+rVV10": [18.2, 23.5, 26.5], "r²SCAN": [18.7, 24.2, 27.2], "PBEsol": [19.4, 24.9, 28.5], "LDA": [18.6, 23.6, 27.1], "HSE06": [18.4, 23.4, 26.2]}, "mean_optical_permittivity": {"r²SCAN+rVV10": 4.51, "r²SCAN": 4.49, "PBEsol": 4.9, "LDA": 4.91, "HSE06": 4.22}, "Hill_bulk_and_shear_moduli_GPa": {"r²SCAN+rVV10": [198, 76]}, "gap_eV": {"r²SCAN+rVV10": 4.5, "r²SCAN": 4.55, "PBEsol": 3.92, "LDA": 3.94, "HSE06": 5.66}, "lattice_constants_A": {"r²SCAN+rVV10": [5.141, 5.029, 5.057], "r²SCAN": [5.163, 5.04, 5.071], "PBEsol": [5.141, 5.031, 5.061], "LDA": [5.087, 4.99, 5.015], "HSE06": [5.162, 5.042, 5.073]}, "share_of_Hf_and_Zr_with_eight_bonds_of_those_that_vacancies_allow": {"r²SCAN+rVV10": 0.68, "r²SCAN": 0.68, "PBEsol": 0.68, "LDA": 0.68, "HSE06": 0.68}, "what_explains_them_in_r²SCAN+rVV10": {"volume_per_cation_site_A3": 32.69, "density_g_per_cm3": 9.581, "by_element": {"Ga": {"coordination": 4.5, "bond_A": 1.907, "bader_charge_e": 2.0, "mean_born_charge_e": 3.32, "shift_against_O_pm_per_MV_per_cm": 0.76}, "Hf": {"coordination": 6.5, "bond_A": 2.123, "bader_charge_e": 2.72, "mean_born_charge_e": 5.08, "shift_against_O_pm_per_MV_per_cm": 0.89}, "O": {"coordination": 3.1, "bond_A": 2.079, "bader_charge_e": -1.36, "mean_born_charge_e": -2.49}}, "largest_shear_stress_that_the_held_shape_leaves_GPa": 2.2, "anions'_mean_tetragonal_shift_along_a_b_c_A": [0.31, 0.03, 0.08], "vacancies'_and_guest_anions'_sites": [{"what": "anion vacancy", "bonded_sites": ["Ga", "Ga", "Ga", "Hf"], "nearest_dopant_A": 2.1, "nearest_vacancy_A": 3.6}, {"what": "anion vacancy", "bonded_sites": ["Ga", "Ga", "Hf", "Hf"], "nearest_dopant_A": 2.1, "nearest_vacancy_A": 2.6}, {"what": "anion vacancy", "bonded_sites": ["Ga", "Hf", "Hf", "Hf"], "nearest_dopant_A": 2.4, "nearest_vacancy_A": 2.6}], "effective_polar_frequency_per_cm": 279, "ions'_part_of_the_permittivity_33": {"linear": 20.7, "between fields of ±1 MV/cm": 20.7}}}, "monoclinic (P2₁/c)": {"mean_static_permittivity": {"r²SCAN+rVV10": 16.6, "r²SCAN": 16.9, "PBEsol": 17.4, "LDA": 16.8, "HSE06": 16.3}, "static_permittivity's_principal_values": {"r²SCAN+rVV10": [14.9, 16.9, 18.0], "r²SCAN": [15.1, 17.3, 18.2], "PBEsol": [15.7, 17.8, 18.8], "LDA": [15.1, 17.1, 18.1], "HSE06": [14.8, 16.8, 17.4]}, "mean_optical_permittivity": {"r²SCAN+rVV10": 4.4, "r²SCAN": 4.37, "PBEsol": 4.76, "LDA": 4.78, "HSE06": 4.1}, "Hill_bulk_and_shear_moduli_GPa": {"r²SCAN+rVV10": [190, 85]}, "gap_eV": {"r²SCAN+rVV10": 4.33, "r²SCAN": 4.39, "PBEsol": 3.77, "LDA": 3.78, "HSE06": 5.55}, "lattice_constants_A": {"r²SCAN+rVV10": [5.267, 5.087, 5.097], "r²SCAN": [5.288, 5.103, 5.107], "PBEsol": [5.268, 5.09, 5.105], "LDA": [5.213, 5.041, 5.066], "HSE06": [5.293, 5.113, 5.107]}, "what_explains_them_in_r²SCAN+rVV10": {"angles_deg": [90.0, 90.0, 99.3], "volume_per_cation_site_A3": 33.69, "density_g_per_cm3": 9.296, "by_element": {"Ga": {"coordination": 4.9, "bond_A": 1.95, "bader_charge_e": 2.0, "mean_born_charge_e": 3.38, "shift_against_O_pm_per_MV_per_cm": 0.57}, "Hf": {"coordination": 6.4, "bond_A": 2.111, "bader_charge_e": 2.71, "mean_born_charge_e": 5.02, "shift_against_O_pm_per_MV_per_cm": 0.5}, "O": {"coordination": 3.2, "bond_A": 2.081, "bader_charge_e": -1.35, "mean_born_charge_e": -2.47}}, "largest_shear_stress_that_the_held_shape_leaves_GPa": 1.0, "vacancies'_and_guest_anions'_sites": [{"what": "anion vacancy", "bonded_sites": ["Ga", "Ga", "Hf"], "nearest_dopant_A": 2.0, "nearest_vacancy_A": 2.8}, {"what": "anion vacancy", "bonded_sites": ["Ga", "Ga", "Hf"], "nearest_dopant_A": 2.1, "nearest_vacancy_A": 2.8}, {"what": "anion vacancy", "bonded_sites": ["Ga", "Hf", "Hf"], "nearest_dopant_A": 2.1, "nearest_vacancy_A": 5.5}], "effective_polar_frequency_per_cm": 339, "ions'_part_of_the_permittivity_33": {"linear": 12.5, "between fields of ±1 MV/cm": 12.5}}}}, "changes": {"from": "HfO2, stress-free", "the polar phase's mean static permittivity": {"r²SCAN+rVV10": 0.1, "r²SCAN": 0.1, "PBEsol": 0.3, "LDA": 0.4, "HSE06": 0.6, "methods_agree_on_the_sign": "too close to tell"}, "the polar phase's e33, in C/m²": {"r²SCAN+rVV10": 0.02, "r²SCAN": -0.12, "PBEsol": -0.02, "LDA": 0.05, "HSE06": -0.27, "methods_agree_on_the_sign": "no"}, "the polar phase's d33 with its plane clamped, in pm/V": {"r²SCAN+rVV10": -0.98, "r²SCAN": -1.41, "PBEsol": -1.25, "LDA": -1.02, "HSE06": -1.95, "methods_agree_on_the_sign": "yes"}, "the tetragonal phase's mean static permittivity": {"r²SCAN+rVV10": -56.9, "r²SCAN": -98.7, "PBEsol": -61.1, "LDA": -33.1, "HSE06": -58.6, "methods_agree_on_the_sign": "yes"}, "the monoclinic phase's mean static permittivity": {"r²SCAN+rVV10": -0.7, "r²SCAN": -0.7, "PBEsol": -0.8, "LDA": -0.7, "HSE06": -0.7, "methods_agree_on_the_sign": "yes"}}, "r²SCAN+rVV10_structure_of_the_polar_phase": {"cell_A": [[10.404, 0.0, 0.0], [0.0, 9.979, 0.0], [0.0, 0.0, 10.072]], "fractional_positions": {"Ga": "0.9878 0.0213 0.9723; 0.7678 0.5139 0.7220; 0.5389 0.7640 0.7065; 0.4851 0.5179 0.4776; 0.5230 0.2345 0.2434; 0.2429 0.4995 0.7514", "Hf": "0.9799 0.9985 0.4984; 0.0123 0.7606 0.7604; 0.0309 0.7504 0.2660; 0.9737 0.4868 0.0026; 0.9907 0.4914 0.5036; 0.0153 0.2654 0.7544; 0.0113 0.2562 0.2524; 0.7652 0.9888 0.7504; 0.7507 0.0104 0.2415; 0.7178 0.7285 0.9692; 0.7409 0.7620 0.4818; 0.7613 0.4844 0.2651; 0.7377 0.2540 0.0089; 0.7287 0.2724 0.5146; 0.4875 0.9782 0.9969; 0.4874 0.9999 0.5035; 0.5226 0.7572 0.2486; 0.4791 0.4732 0.0278; 0.5259 0.2608 0.7668; 0.2662 0.9912 0.7659; 0.2699 0.9876 0.2546; 0.2278 0.7544 0.0097; 0.2447 0.7548 0.5238; 0.2653 0.4823 0.2632; 0.2299 0.2546 0.0037; 0.2317 0.2450 0.4935", "O": "0.8569 0.8513 0.8814; 0.8891 0.8540 0.6181; 0.8667 0.8549 0.3417; 0.9057 0.5939 0.8269; 0.8186 0.5966 0.5604; 0.9348 0.5851 0.3265; 0.8052 0.5852 0.0760; 0.8714 0.3381 0.8873; 0.8891 0.3686 0.6327; 0.8691 0.3499 0.3842; 0.8766 0.3525 0.1342; 0.9350 0.0859 0.8057; 0.8129 0.0944 0.5732; 0.9233 0.0908 0.3222; 0.8342 0.0709 0.0653; 0.6039 0.8821 0.8561; 0.6434 0.8984 0.6100; 0.6139 0.9067 0.3628; 0.6561 0.8692 0.1118; 0.6444 0.6376 0.8012; 0.5672 0.6730 0.5401; 0.6876 0.6638 0.3101; 0.5537 0.6500 0.0635; 0.6053 0.3727 0.9123; 0.6424 0.3936 0.6614; 0.6241 0.4173 0.4062; 0.6244 0.3786 0.1517; 0.6790 0.1485 0.8363; 0.5629 0.1693 0.5865; 0.6760 0.1707 0.3353; 0.5898 0.1240 0.1015; 0.3512 0.8585 0.8910; 0.3954 0.8616 0.6406; 0.3686 0.8571 0.3871; 0.3904 0.8547 0.1336; 0.3389 0.5888 0.6092; 0.4329 0.5890 0.3074; 0.3078 0.5794 0.0749; 0.3692 0.3947 0.8532; 0.3606 0.3813 0.4269; 0.3812 0.3371 0.1467; 0.4282 0.1025 0.8433; 0.3223 0.0983 0.5912; 0.4224 0.1101 0.3391; 0.3201 0.0873 0.0779; 0.1037 0.8973 0.8939; 0.1415 0.8893 0.6428; 0.1199 0.8900 0.3947; 0.1378 0.8814 0.1455; 0.1771 0.6568 0.8307; 0.0744 0.6535 0.5867; 0.1855 0.6497 0.3445; 0.0523 0.6608 0.0800; 0.1121 0.3993 0.8798; 0.1518 0.3868 0.6309; 0.1141 0.3869 0.3774; 0.1300 0.3914 0.1305; 0.1808 0.1620 0.8287; 0.0640 0.1602 0.5720; 0.1747 0.1524 0.3229; 0.0694 0.1577 0.0694"}}, "notes_on_the_results": {"doubts": ["In every method the tetragonal cell has distorted with the cell's own period, and only 68% of the Hf and Zr that could have eight bonds keep them. That can halve its permittivity."]}, "run_times": ["one phase's search with PET-MAD, and its r²SCAN+rVV10 relaxations in our DFT code, 3 runs (93 atoms): 1,295 to 3,370 s each on 4 vCPUs (AMD EPYC).", "one phase's search with PET-MAD, and its r²SCAN+rVV10 relaxations in our DFT code, 3 runs (93 atoms): 2,251 to 4,882 s each on 8 vCPUs (AMD EPYC).", "r²SCAN+rVV10 relaxations and responses to fields and strains, for 3 phases, in our DFT code (93 atoms): 3,560 s on 16 vCPUs (AMD EPYC).", "the phases relaxed again in r²SCAN, in our DFT code, with steps from PET-MAD (93 atoms): 143 s on 8 vCPUs (AMD EPYC).", "r²SCAN relaxations and responses to fields and strains, for 3 phases, in our DFT code (93 atoms): 1,308 s on 16 vCPUs (AMD EPYC).", "the phases relaxed again in PBEsol, in our DFT code, with steps from PET-MAD (93 atoms): 94 s on 8 vCPUs (AMD EPYC).", "PBEsol relaxations and responses to fields and strains, for 3 phases, in our DFT code (93 atoms): 1,235 s on 16 vCPUs (AMD EPYC).", "the phases relaxed again in LDA, in our DFT code, with steps from PET-MAD (93 atoms): 119 s on 8 vCPUs (AMD EPYC).", "LDA relaxations and responses to fields and strains, for 3 phases, in our DFT code (93 atoms): 1,133 s on 16 vCPUs (AMD EPYC).", "HSE06 relaxations and responses to fields and strains, for 3 phases, in our DFT code (93 atoms): 439 s on one H200."]}